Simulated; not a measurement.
{"formula": "V4Al3", "space_group": "I4/mmm", "property": "relaxed structure and formation energy", "method": {"name": "r²SCAN", "program": "dft", "known_error": "On alloys and other crystals with few anions or none in our tests, it missed measured formation enthalpies by 0.05 eV per atom and volumes by 1.5% on average. Its competing phases and elements may have used any of our builds. Put on one zero, their energies agreed within 0.13 meV per atom in nine of ten, but about one magnetic run in fifty ended in another state."}, "notes": ["A learned potential took the relaxation's first steps, and DFT finished it. No distortion of lower symmetry was looked for, except any that an order of spins or orbitals brings, so the crystal may be unstable against one.", "In our tests the cohesive energies of 22 transition metals missed by 0.4 eV per atom on average, and a compound carries its elements' errors in proportion.", "The states at the Fermi level are averaged over about 0.1 eV.", "A label such as V1 counts that element's sites, in the structure's order.", "The formation energy is relative to bcc V and fcc Al.", "Our list of phases has no other structure of this formula, so none was compared."], "structure": {"cell": {"a": 3.131, "c": 20.259}, "sites": [["V", "4e", 0, 0, 0.1346], ["V", "4e", 0, 0, 0.4208], ["Al", "2a", 0, 0, 0], ["Al", "4e", 0, 0, 0.2889]], "relaxed_in": "r²SCAN", "before_relaxation": {"source": "a calculated one from the Alexandria database", "space_group": "I4/mmm", "cell": {"a": 3.155, "c": 20.307}, "sites": [["V", "4e", 0, 0, 0.1347], ["V", "4e", 0, 0, 0.4209], ["Al", "2a", 0, 0, 0], ["Al", "4e", 0, 0, 0.2889]]}}, "values": {"formation_energy_eV_per_atom": -0.237, "energy_above_hull_meV_per_atom": 93, "cohesive_energy_eV_per_atom": 4.45, "band_gap_eV": 0.0, "states_at_fermi_level_per_eV_per_atom": 0.5, "unenhanced_sommerfeld_coefficient_mJ_per_K2_per_mol_of_atoms": 1.18, "density_g_per_cm3": 4.76, "volume_Å3_per_atom": 14.18, "magnetic_order": "none", "dimensions_of_bonding": 3, "is_polar": false, "nearest_neighbours_Å": {"V–V": 2.48, "V–Al": 2.67}, "neighbours": {"V1": "8 V (4 at 2.48 and 4 at 3.13 Å) and 6 Al (4 at 2.70, 1 at 2.73 and 1 at 3.13 Å)", "V2": "9 V (4 at 2.48, 4 at 3.13 and 1 at 3.21 Å) and 5 Al (1 at 2.67 and 4 at 2.73 Å)", "Al1": "10 V at 2.73 Å and 4 Al at 3.13 Å", "Al2": "6 V (1 at 2.67, 4 at 2.70 and 1 at 3.13 Å) and 8 Al (4 at 2.72 and 4 at 3.13 Å)"}, "lowest_mixture_of_other_formulas": [{"formula": "VAl", "space_group": "P2_1/m", "share_of_atoms": 0.714, "formation_energy_eV_per_atom": -0.351, "structure_is_from": "OQMD"}, {"formula": "V3Al", "space_group": "Fm-3m", "share_of_atoms": 0.286, "formation_energy_eV_per_atom": -0.278, "structure_is_from": "our own calculations"}], "energy_above_that_mixture_meV_per_atom": 93}, "notes_on_the_results": {"notes": ["The hull is built from a list of measured and predicted phases of these elements, in the same method. Most of those were relaxed by a learned potential and then loosely by DFT, which in a few left the potential's cell as it was. Where a further search of such a phase's structure and magnetic order ended lower and lowers the hull, that result counts.", "The relaxed crystal is itself among the listed phases, one from Alexandria.", "No lower state came from starting with parallel or opposed spins."]}, "run_times": {"relaxation_and_ground_state": ["The learned potential PET-OMat, first guess at the structure, which DFT may not use (7 atoms): 8 s on 4 vCPUs (AMD EPYC).", "r²SCAN single point, 14 runs: from 5 s (7 atoms, 484 k-points, light settings) to 19 s (14 atoms, 242 k-points, spin-polarised, light settings) on 4 vCPUs, summing to 2.5 min.", "r²SCAN single point, 4 runs (14 atoms, spin-polarised, light settings): from 9 s (256 k-points) to 13 s (324 k-points) on 16 vCPUs (AMD EPYC), summing to 45 s.", "r²SCAN relaxation (7 atoms, 400 k-points, 5 steps): 9 s on 4 vCPUs (AMD EPYC).", "r²SCAN relaxation (7 atoms, 1,024 k-points, 4 steps): 6 s on 16 vCPUs (AMD EPYC).", "r²SCAN single point with band energies (7 atoms, 484 k-points, bands at 198 k-points): 10 s on 4 vCPUs (AMD EPYC).", "Together these used 25 vCPU-minutes."]}}